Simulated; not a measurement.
{"formula": "C17H10FN3O2", "space_group": "P-1", "property": "effective masses", "method": {"name": "r²SCAN+rVV10 without spin–orbit coupling or phonons, as the bare bands' conductivity masses, averaged over each edge's carriers at 300 K", "program": "The DFT code and BoltzTraP2 26.3.1"}, "notes": ["A carrier's mass is the harmonic mean over directions.", "The distance to the next band is the least at one k-point, among the states within 0.1 eV of the edge.", "A density-of-states mass gives the effective density of states at 300 K, and can lie under the conductivity mass where a band isn't parabolic.", "Values are capped at 50 mₑ. A heavier mass is only rough, and the interpolation's noise can make it far too light.", "Coordinates of k are in the reciprocal axes of the conventional cell.", "The remaining notes are on the crystal's structure and ground state.", "In a crystal of molecules, the gap in r²SCAN+rVV10 was typically 35 to 45% narrower than by G₀W₀ in our tests."], "values": {"electron_mass_mₑ": 8.8, "electron_masses_by_direction_mₑ": {"along a": 3.2, "at 6° from b": 42, "at 4° from the normal to the ab plane": "over 50"}, "electron_density_of_states_mass_mₑ": 8.0, "effective_density_of_conduction_states_at_300_K_per_cm3": 5.6e+20, "conduction_bottom_at": "near k = (0.48, 0.21, 0.42)", "distance_to_the_next_conduction_band_eV": 0.05, "hole_mass_mₑ": "over 50", "hole_masses_by_direction_mₑ": {"along b": 27, "at 4° from the normal to the bc plane": "over 50", "at 5° from the normal to the ab plane": "over 50"}, "hole_density_of_states_mass_mₑ": 14, "effective_density_of_valence_states_at_300_K_per_cm3": 1.4e+21, "valence_top_at": "zone-boundary point k = (0.5, 0, 0)", "distance_to_the_next_valence_band_eV": 0.03}, "structure": {"cell": {"a": 5.642, "b": 7.274, "c": 15.568, "alpha": 80.45, "beta": 90, "gamma": 85.94}, "sites": [["C", "2i", 0.0123, 0.0434, 0.1146], ["C", "2i", 0.0069, 0.8533, 0.3537], ["C", "2i", 0.0226, 0.437, 0.2415], ["C", "2i", 0.0282, 0.6763, 0.581], ["C", "2i", 0.0568, 0.4913, 0.1529], ["C", "2i", 0.0833, 0.953, 0.197], ["C", "2i", 0.0697, 0.0494, 0.7322], ["C", "2i", 0.1056, 0.1552, 0.5673], ["C", "2i", 0.1268, 0.4066, 0.8968], ["C", "2i", 0.189, 0.2683, 0.377], ["C", "2i", 0.189, 0.5134, 0.7183], ["C", "2i", 0.2096, 0.5717, 0.6271], ["C", "2i", 0.214, 0.8691, 0.8957], ["C", "2i", 0.2966, 0.958, 0.7453], ["C", "2i", 0.3404, 0.3565, 0.8584], ["C", "2i", 0.3695, 0.8672, 0.8274], ["C", "2i", 0.3706, 0.4077, 0.7699], ["H", "2i", 0.1298, 0.0459, 0.0594], ["H", "2i", 0.102, 0.3644, 0.966], ["H", "2i", 0.2243, 0.4545, 0.124], ["H", "2i", 0.26, 0.8846, 0.207], ["H", "2i", 0.2727, 0.0955, 0.5476], ["H", "2i", 0.3702, 0.5326, 0.5943], ["H", "2i", 0.4177, 0.9563, 0.6913], ["H", "2i", 0.4807, 0.2752, 0.8981], ["H", "2i", 0.4558, 0.2043, 0.1621], ["H", "2i", 0.4683, 0.6327, 0.2623], ["O", "2i", 0.202, 0.3321, 0.2891], ["O", "2i", 0.3585, 0.1721, 0.4113], ["N", "2i", 0.0461, 0.7342, 0.4903], ["N", "2i", 0.2174, 0.7477, 0.367], ["N", "2i", 0.2424, 0.6755, 0.4487], ["F", "2i", 0.2858, 0.7791, 0.9759]], "relaxed_in": "r²SCAN+rVV10", "starting_structure": "a measured one from the Crystallography Open Database"}, "ground_state": {"method": "r²SCAN+rVV10", "program": "dft", "energy_above_hull_meV_per_atom": 315, "magnetic_order": "none"}, "notes_on_the_results": {"notes": ["The conduction band comes within 0.02 eV of its bottom at the zone-boundary point k = (0.5, 0, 0) too.", "Electrons, whose edge lies at a point near k = (0.48, 0.21, 0.42): 3.17 mₑ along a, 41.6 at 6° from b and 380 at 4° from the normal to the ab plane, with a harmonic mean of 8.77. Their band comes within 0.02 eV of that edge at the zone-boundary point k = (0.5, 0, 0), where the gap counts as direct. Their density-of-states mass, with all bands and valleys, is 7.96 mₑ. At the edge's own wavevector, the next band lies 0.11 eV higher. Among the states within 0.1 eV of the edge, that vertical distance falls to about 0.05 eV.", "Holes, whose edge lies at the zone-boundary point k = (0.5, 0, 0): 27.2 mₑ along b, 100 at 4° from the normal to the bc plane and 420 at 5° from the normal to the ab plane, with a harmonic mean of 61. Their density-of-states mass, with all bands and valleys, is 14.5 mₑ. At the edge's own wavevector, the next band lies 0.13 eV lower. Among the states within 0.1 eV of the edge, that vertical distance falls to about 0.03 eV.", "The remaining notes are on the crystal's structure and ground state.", "Its volume ends 7% smaller than in the measured structure from which it began. The calculation leaves out thermal and zero-point expansion."], "on_the_method": {"known_error": "We have no test on crystals of molecules or on bands as narrow as its electrons' and holes', whose masses depend strongly on the functional, and whose real carriers often hop as small polarons."}}, "run_times": {"this_property": ["r²SCAN+rVV10 single point with band energies, 5 runs (66 atoms, 18 k-points): from 15 s (bands at 1 k-point) to 1.7 min (bands at 320 k-points) on 16 vCPUs, summing to 3.6 min.", "BoltzTraP2, band interpolation and Boltzmann transport (66 atoms, 5 bands, 182 irreducible k-points): 2 s on 4 vCPUs (AMD EPYC).", "Together these used 59 vCPU-minutes."]}}